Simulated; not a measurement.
{"series": "H in the O vacancy → the vacancy + H on a nearby anion, in a cell of charge +1, at the vacancy that O210 leaves in a stack of amorphous HfO₂ on amorphous InGa₃Zn₂O₈, and in stacks made from the same glass, by the channel's share of In among In and Ga", "what_changes": "the channel's share of In among In and Ga, and with it the glass's own bonds and built-in field, as it rearranged when its cations were replaced. So a change between members is partly an accident of this small cell, and needn't have the sign of the mean over a film", "about": "These values are gathered from the members' own records, and the series may have further members that aren't given here. A pair of members is compared in the methods that have both. The methods disagree on it if two put it in opposite orders, each by more than any stated margin, and it's otherwise too close to tell if one is within that margin. Signs are counted likewise. A percentage is null where the mean size is within the margin. Agreement between methods doesn't show that they're right.", "quantities": [{"quantity": "the barrier from the start, in eV", "methods_and_checks": ["Plane-wave PAW DFT, with waves that fade out about a cutoff of 510 eV and end at 561, the one k-point (¼, ¼, ¼) and 0.01 eV of Gaussian smearing. A learned potential proposed each route, and r²SCAN and HSE06 each relaxed its ends and its elastic band, unless a member's note says otherwise. The other hybrids are single points on HSE06's path, and the other functionals on r²SCAN's. Each member has its own lowest route, so the partner atoms can differ, as well as what the series changes. A route has a start and an end. Each is this route's own local minimum, with the reactants or the products side by side, and their lowest form can lie well under it. Against 10 measured activation energies of H₂'s reaction with dangling bonds and of the H's loss, with zero-point terms, HSE06 was 0.35 eV off on average (16% of their size). That missed our marks, but beat predicting no change between like cases. The others' mean misses were: HISS 0.36 eV (17%), r²SCAN 0.39 eV (18%). At the Si and Ge of a channel, its barriers counted from H₂ in the gas were on average 0.33 eV too low (21%), and its energies to free an H atom 0.48 eV too high (18%). Some of the measured barriers count from H₂ dissolved in the oxide, which could move that first error by 0.1 eV (6%) either way. Those are all in Si, SiGe, SiC or SiO₂, and no other material's, passivant's or step's energy was checked."], "members": [{"member": "25%: a vacancy of O, with amorphous InGa₃Zn₂O₈", "note": "In r²SCAN another route's end, with the products placed otherwise, lies 0.14 eV under this one's, so the barrier from there is that much higher. The two paths differ in whether O136–Hf147 changes, so some of the functionals' spread may come from that.", "HSE06": 2.48, "HISS": 2.69, "r²SCAN": 2.5}, {"member": "50%: a vacancy of O, with amorphous InGaZnO₄", "note": "In HSE06 O201 has left its own site at the end, and lies 0.6 Å from the vacancy's. So the vacancy has moved, and the energies that use the end include that move. In HSE06 the program warned that an end may lie above its minimum, which would make the barrier from it too low. In HSE06 and r²SCAN an atom over 5 Å away moves by over 0.4 Å between the ends, so the energies may include a change in the stack itself. The two paths differ in whether Zn41–O191 and Zn57–O117 change, so some of the functionals' spread may come from that.", "HSE06": 2.67, "HISS": 2.87, "r²SCAN": 2.65}], "agreement": {"margin": 0.05, "all methods": {"on_each_member's_sign": {"agree": 2, "disagree": 0}, "on_each_pair's_order": {"agree": 1, "disagree": 0}}, "HISS against HSE06": {"on_each_member's_sign": {"agree": 2, "disagree": 0}, "on_each_pair's_order": {"agree": 1, "disagree": 0}, "mean_difference": 0.205, "mean_absolute_difference_as_percent_of_the_mean_size": 8.0, "mean_absolute_difference_in_changes_between_members_as_percent_of_their_mean_size": 5.3}, "r²SCAN against HSE06": {"on_each_member's_sign": {"agree": 2, "disagree": 0}, "on_each_pair's_order": {"agree": 1, "disagree": 0}, "mean_difference": 0.0, "mean_absolute_difference_as_percent_of_the_mean_size": 0.8, "mean_absolute_difference_in_changes_between_members_as_percent_of_their_mean_size": 21.1}}}]}